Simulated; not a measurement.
{"formula": "Rb2Pt(CN)4", "space_group": "Imma", "property": "point defect", "of": {"defect": "interstitial Pt"}, "method": {"name": "r²SCAN supercell at one k-point, searched from several starting structures in PBEsol, corrected for its size, and set against HSE06's band edges", "program": "VASP 6.6.1, with our DFT code for the band edges and the permittivity, and pydefect 0.10.1 for the correction"}, "notes": ["Charges from +4 to 0 were calculated, in a supercell of 66 atoms whose images lie 11.2 Å apart. There, at one mean-value k-point, away from Γ, VASP relaxed ten defect structures with PBEsol, and then, with r²SCAN, the best at each charge that the defect held. A relaxation stops, often at its first step in the second functional, once it is predicted to gain under 4 meV more in the first or 8 meV in the second, and that gain is counted. One that runs out of steps may have up to 50 meV left. The size correction (after Kumagai and Oba) uses a static permittivity of 4.6 to 5.6 by axis.", "The band edges are HSE06's, by our DFT code, 3.5 eV apart. Aligned by the mean electrostatic potential, HSE06's valence-band top lies 0.56 eV below r²SCAN's, and its conduction-band bottom 0.33 eV above r²SCAN's, whose gap is 2.60 eV with the supercell's settings. These values leave out spin–orbit coupling, which narrows the ground state's gap by 0.19 eV. Unless it is said below, a deep level stays put while those edges move, so its depth changes by that edge's shift.", "Each charge's spin was chosen at a k-point that splits degenerate levels, and in PBEsol unless another came close there, so a higher one may be the true one. Only its likeliest places were calculated, so a lower one may have been missed. Only the nearest neighbours are listed, so longer bonds may be left out.", "The remaining notes are on the crystal's structure and ground state.", "The gap in r²SCAN is typically 20 to 30% too narrow, by our tests.", "With spin–orbit coupling a gap in r²SCAN is usually too narrow, so it needn't be nearer the real one than the gap without."], "caution": "Some of these results are doubtful; see the notes after them.", "structure": {"cell": {"a": 7.435, "b": 11.167, "c": 11.184}, "sites": [["Rb", "4a", 0, 0, 0], ["Rb", "4e", 0, 0.25, 0.7221], ["Pt", "4c", 0.25, 0.25, 0.25], ["C", "8g", 0.25, 0.0727, 0.25], ["C", "8i", 0.2373, 0.25, 0.0733], ["N", "8g", 0.25, 0.5315, 0.25], ["N", "8i", 0.2206, 0.25, 0.9699]], "relaxed_in": "r²SCAN", "starting_structure": "a measured one from the Crystallography Open Database"}, "values": {"stable_charges": null, "transition_levels": null, "formation_energy_with_fermi_level_at_valence_band_top_eV": null, "formation_energy_with_fermi_level_in_mid_gap_eV": null}, "ground_state": {"method": "r²SCAN", "program": "our DFT code", "energy_above_hull_meV_per_atom": 0, "magnetic_order": "none"}, "notes_on_the_results": {"notes": ["The defect's levels aren't settled, since at a charge of +4 and +3 the whole cell rearranged. Started from the same rearrangement, the perfect supercell gains nothing that matters in PBEsol, so the rearrangement is the defect's own, and reaches too far for this cell.", "The study goes on without counting those runs of the defect, so none of the numbers below is settled. That leaves no calculated state at a charge of +4 and +3, though one there may be stable. It may lie far lower, so any formation energy below may be far too high, and any charge beyond those that were calculated is a guess. As the Fermi level rises through the gap, the defect's charge goes from +2 to 0. (+2/0) lies 1.69 eV above the valence-band top and 1.79 eV below the conduction-band bottom. It takes more than one electron at once (negative U), and there the charge +1 lies 0.24 eV higher.", "At a charge of +2, it has 4 N at 1.97 Å, and one Rb atom has moved 1.4 Å away from it. At a charge of 0, it has 2 N at 1.91 to 2.08 Å and 1 C at 2.09 Å, and 2 N atoms have moved 1.0 to 1.2 Å off their sites.", "Formation energy, not settled: 2.16 eV with the Fermi level in mid-gap (−1.23 eV at the valence-band top and 2.16 eV at the conduction-band bottom), with a chemical potential, counted from the element at 0 K, of 0.00 eV for Pt, in equilibrium with elemental C, elemental Pt and solid Rb₂CN₂ from the Materials Project. By these energies the crystal can't form from N₂ at 1000 K and 1 bar (−1.03 eV for N), so the growth that needs the least of that gas is taken, whether or not it is the best. Where the energy is below zero, the defect would form until it had moved the Fermi level.", "At a charge of +1 the defect can capture a hole from the valence-band top, which frees 1.93 eV. Its luminescence isn't settled, since its levels aren't, so these numbers are only for information. The atoms then move, by 4.9 amu^½ Å in mass-weighted distance, and give 1.04 eV to phonons, so the emission peaks at 0.89 eV. Of that relaxation, 0.27 eV is the correction for the cell's size, mostly for the ions' polarisation beyond it. The motion and its forces are only those within the cell. By the forces that set off that motion, the phonons' mean energy is 41 meV, and so the Huang–Rhys factor is 26. That makes the band 0.48 eV wide at half its height in the cold, and 0.60 eV at 300 K. The two states' parabolas cross 0.19 eV up, which is the classical barrier to capture without light. Any error in HSE06's gap passes into these energies. This capture is at the level (+2/+1), 1.93 eV above the valence-band top and 1.55 eV below the conduction-band bottom. That isn't among the levels above, since the state at a charge of +1 misses being stable by 0.24 eV where it comes nearest. In that state, with one unpaired electron and 61% of the atoms' spin on one Pt, it has 4 N at 1.99 to 2.21 Å, and one Rb atom has moved 1.4 Å away from it.", "At a charge of +4 and +3 at least one starting structure didn't settle, or rearranged the whole cell, and is left out. Where Pt has a partly filled d or f shell, its levels are less sure, since r²SCAN misplaces such a shell. No run was made at a negative charge, since the search stops where PBEsol shows no level of the defect's own for more electrons, so such a state isn't ruled out."], "on_the_method": {"known_error": "This sort of defect wasn't checked systematically, but donors' levels deeper than 0.1 eV were 0.4 eV from measured ones on average, and anion vacancies' 0.6 eV; formation energies were 0.5 eV off for Schottky and Frenkel pairs, nearly all in halides, and a like calculation of neutral oxygen vacancies was 0.8 eV off."}}, "run_times": {"this_property": ["Our DFT code, HSE06 single point with band energies (22 atoms, 3×3×3 k-mesh, bands at 1 k-point): 1.8 min on 16 vCPUs (AMD EPYC).", "Our DFT code, r²SCAN single point with band energies (22 atoms, 45 k-points, bands at 4 k-points): 14 s on 4 vCPUs (AMD EPYC).", "Our DFT code, r²SCAN DFPT Γ-point phonons, permittivity and Born charges with their ground state (22 atoms, 32 k-points, further k-points of its own for the field's response): 7 s on one H100 GPU.", "pydefect, finite-size charge corrections, 13 runs: 2 to 3 s each on 4 vCPUs (AMD EPYC), summing to 27 s.", "Its runs, timed or not, include those on the perfect crystal, and any on an element, but not those behind its hull of competing phases."]}}